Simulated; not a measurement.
{"material": "amorphous As₁₇Ge₁₀Te₇₃", "family": "selector and phase-change alloys", "design": {"base": "Te", "second": "As", "second_percent": 17, "third": "Ge", "third_percent": 10, "fourth": null, "fourth_percent": 0}, "nominal_atomic_percent": {"As": 17.0, "Ge": 10.0, "Te": 73.0}, "method": "One cell of this glass, which learned potentials quenched from the melt and DFT then relaxed. One cell's values scatter about the glass's. The melts were cooled under a load, which was chosen to bring six trial glasses near their measured densities. So fast a quench leaves more disorder than a real glass has, and the composition may really crystallise or unmix. VASP then calculated the cells in r²SCAN+rVV10 at one k-point, without spin. A cell counts as relaxed if no force is over 0.15 eV/Å. A learned potential proposes how the ions follow a strain or a field, and directions in which it slides are pinned. That can leave one cell's modulus a fifth too high. The moduli are Voigt's averages, an upper bound. Neighbours are counted within 0.4 Å of the sum of their covalent radii but not across four-membered rings, and their means are over the atoms. The mean bond length averages each kind of bond's median. The formation energy is from the elements' crystals and molecules, whose runs had their own cutoff and k-meshes, with no correction. The electrons' responses are plain r²SCAN's. The spectrum is of independent electrons on a finer mesh, with the empty bands raised by HSE06's shift. Tauc's line is fitted where α is 100,000 to 400,000 per cm. The index is at 1550 nm, from that spectrum alone. The index leaves out the defects' absorption, below the Tauc gap or under 0.25 eV in r²SCAN. A nearly gapless cell's index can be a fifth from the others'.", "check_against_measurements": {"summary": "Against measurements on chalcogenide films and glasses, this method's mean error, and its root-mean-square error in a change, were: density 3% low and 4% (32 cases, and 1 with no value); Young's modulus 14% low and 20% (32 cases); index 7% high and 11% (18 cases); dielectric constant κ 4% high and 24% (8 cases, and 2 with no value); Tauc gap 22% low and 29% (27 cases). Over amorphous materials of all sorts, they were 1% high and 2% for 50 bond lengths, and 1% high and 13% for 53 coordination numbers. Between like materials the Tauc gap did no better than predicting no change. There were too few cases to judge dielectric constant κ. No formation energy or thermal conductivity was compared.", "properties": {"density": {"bar": "met", "least_change_taken_as_resolved": "10%"}, "Young's modulus": {"bar": "missed, with an error in a change of 20%, against a bar of 13% and 44% for predicting no change", "least_change_taken_as_resolved": "22%"}, "refractive index": {"bar": "missed, with an error in a change of 11%, against a bar of 3.5% and 22% for predicting no change", "least_change_taken_as_resolved": "13%"}, "mean bond length": {"bar": "missed, with an error in a change of 2.7% among films, against a bar of 2% and 22% for predicting no change", "least_change_taken_as_resolved": "4%"}, "mean coordination number": {"bar": "missed, with an error in a change of 13% (15% among films), against a bar of 10% and 69% for predicting no change", "least_change_taken_as_resolved": "17%"}}, "failed": {"Tauc gap, between like materials": "an error in a change of 29%, against a bar of 9% and 24% for predicting no change"}}, "atoms_in_the_cell": {"As": 18, "Ge": 10, "Te": 75}, "density_g_per_cm3": 5.405, "youngs_modulus_gpa": 17.311, "mean_coordination": 2.427, "mean_bond_length_angstrom": 2.693, "formation_energy_ev_per_atom": 0.099, "bulk_modulus_gpa": 14.78, "shear_modulus_gpa": 6.634, "failures": [], "structure_from_the_learned_potential": {"cubic_cell_side_angstrom": 15.088, "positions_angstrom": {"As": [[5.477, 4.057, 4.479], [2.148, 0.671, 6.194], [13.739, 7.402, 13.068], [2.429, 9.28, 5.701], [7.655, 6.024, 14.596], [3.945, 9.289, 2.437], [4.936, 6.493, 4.277], [11.439, 9.47, 11.273], [0.666, 3.931, 9.139], [2.159, 9.384, 8.191], [13.995, 2.471, 4.59], [14.746, 0.84, 6.306], [2.678, 10.191, 14.257], [0.07, 1.384, 2.651], [15.06, 5.371, 12.657], [12.753, 7.445, 10.804], [2.513, 13.025, 8.046], [1.004, 13.011, 13.059]], "Ge": [[7.626, 4.385, 3.248], [13.875, 14.08, 13.254], [0.942, 2.125, 14.338], [10.841, 1.089, 9.617], [9.087, 4.021, 14.821], [14.557, 5.056, 7.286], [3.296, 0.676, 12.59], [6.523, 11.49, 14.819], [7.84, 0.749, 7.332], [11.653, 6.306, 13.721]], "Te": [[11.294, 8.311, 5.031], [8.064, 10.862, 10.961], [9.424, 4.144, 5.19], [4.267, 2.104, 9.493], [12.209, 3.963, 7.452], [5.555, 4.525, 13.949], [11.841, 14.962, 3.932], [2.499, 3.161, 12.512], [9.458, 12.054, 4.605], [8.007, 2.465, 1.511], [10.478, 8.178, 7.785], [0.53, 4.55, 4.955], [4.859, 15.061, 2.561], [11.96, 11.127, 5.207], [6.635, 14.151, 0.292], [9.587, 11.586, 1.847], [0.152, 10.736, 2.665], [13.015, 13.172, 0.418], [6.295, 4.213, 7.041], [2.411, 13.101, 5.424], [7.856, 9.918, 6.831], [4.711, 6.026, 10.193], [7.663, 6.571, 6.671], [14.705, 10.959, 11.843], [10.388, 14.949, 11.883], [13.435, 10.575, 14.295], [8.796, 11.921, 13.354], [7.658, 6.697, 2.05], [3.086, 5.86, 2.5], [5.875, 0.864, 12.041], [2.379, 0.034, 15.023], [11.337, 14.43, 7.731], [14.484, 7.647, 7.688], [1.783, 14.374, 10.972], [8.821, 2.573, 8.89], [13.014, 2.461, 9.77], [2.696, 11.584, 2.093], [8.341, 1.134, 4.783], [5.226, 0.397, 7.435], [4.919, 8.392, 11.605], [2.728, 1.743, 3.905], [4.616, 12.099, 12.987], [10.973, 5.493, 11.353], [13.685, 1.583, 13.297], [2.676, 3.428, 7.524], [9.084, 2.87, 12.523], [0.885, 8.411, 0.66], [11.523, 4.519, 0.486], [5.94, 13.473, 10.863], [13.744, 6.886, 1.746], [2.19, 9.195, 11.808], [14.361, 13.865, 4.714], [11.713, 10.455, 8.829], [0.454, 11.396, 8.448], [4.227, 11.087, 8.605], [8.793, 13.458, 7.928], [11.807, 8.799, 1.714], [14.973, 8.806, 5.127], [0.45, 3.636, 1.29], [6.46, 14.098, 4.572], [12.561, 0.976, 1.497], [6.319, 8.2, 8.542], [1.906, 6.12, 14.304], [4.562, 8.552, 15.027], [9.09, 8.233, 11.211], [6.246, 10.42, 2.895], [5.476, 10.865, 5.6], [12.477, 13.25, 11.203], [9.263, 14.239, 1.196], [11.777, 5.346, 4.491], [7.014, 4.79, 11.377], [10.202, 8.388, 14.374], [1.081, 6.233, 10.413], [4.564, 3.786, 1.511], [3.188, 6.811, 6.275]]}}, "structure_relaxed_by_dft": {"cubic_cell_side_angstrom": 15.294, "positions_angstrom": {"As": [[5.454, 4.25, 4.56], [1.935, 0.554, 6.319], [13.864, 7.505, 12.963], [2.332, 9.229, 5.631], [7.634, 6.075, 14.914], [4.342, 9.456, 2.336], [4.909, 6.67, 4.191], [11.687, 9.542, 11.154], [0.602, 4.089, 9.307], [2.157, 9.343, 8.124], [14.151, 2.544, 4.698], [14.728, 0.807, 6.4], [2.976, 10.226, 14.222], [0.233, 1.455, 2.9], [0.019, 5.522, 12.66], [12.855, 7.381, 10.688], [2.276, 13.035, 8.077], [1.094, 13.145, 13.244]], "Ge": [[7.711, 4.587, 3.502], [14.135, 14.152, 13.459], [0.838, 2.071, 14.62], [10.942, 1.093, 9.82], [9.21, 4.195, 15.216], [14.648, 5.152, 7.438], [3.285, 0.672, 12.833], [6.565, 11.76, 15.173], [7.769, 0.806, 7.609], [11.772, 6.42, 13.735]], "Te": [[11.038, 8.352, 4.877], [8.22, 11.084, 11.365], [9.417, 4.488, 5.533], [4.151, 2.103, 9.564], [12.325, 3.966, 7.685], [5.613, 4.436, 14.37], [11.892, 0.182, 4.204], [2.43, 3.137, 12.816], [10.323, 12.387, 4.696], [8.343, 2.667, 1.85], [10.356, 8.474, 7.584], [0.502, 4.594, 5.151], [5.204, 14.981, 2.824], [12.746, 11.293, 5.129], [6.694, 14.447, 0.516], [10.068, 12.097, 1.887], [0.535, 10.854, 2.652], [13.592, 12.975, 0.458], [6.304, 4.577, 7.23], [2.12, 13.305, 5.451], [7.861, 10.211, 6.644], [5.088, 5.954, 9.59], [7.375, 7.287, 6.487], [15.206, 11.088, 11.903], [10.531, 15.047, 12.042], [13.662, 10.558, 14.274], [8.891, 12.146, 13.809], [7.75, 6.832, 2.162], [3.058, 5.952, 2.409], [5.884, 0.957, 12.394], [2.319, 15.276, 15.234], [11.306, 14.655, 7.889], [14.362, 7.759, 7.629], [1.935, 14.483, 11.137], [8.824, 2.563, 9.207], [13.178, 2.443, 9.919], [3.069, 11.744, 2.068], [8.404, 1.219, 5.121], [5.135, 0.357, 7.639], [5.198, 7.893, 11.871], [2.622, 1.739, 4.088], [4.662, 12.49, 13.313], [11.014, 5.571, 11.379], [13.78, 1.435, 13.597], [2.495, 3.409, 7.628], [9.166, 3.004, 12.91], [0.954, 8.677, 0.55], [11.761, 4.637, 0.344], [6.1, 13.758, 11.269], [14.041, 7.016, 1.329], [2.667, 9.163, 11.854], [14.318, 14.063, 4.723], [11.75, 10.613, 8.777], [0.358, 11.258, 8.409], [4.144, 11.157, 8.391], [8.76, 13.735, 8.214], [12.182, 9.007, 1.522], [15.114, 8.647, 5.093], [0.426, 3.614, 1.386], [6.863, 14.114, 4.854], [12.438, 0.601, 1.51], [6.289, 8.41, 8.865], [1.762, 6.134, 14.525], [4.941, 8.79, 15.106], [9.258, 8.488, 11.455], [6.634, 10.568, 2.837], [5.419, 11.033, 5.427], [12.596, 13.268, 11.524], [9.572, 14.695, 1.189], [11.723, 5.65, 4.554], [7.169, 4.771, 11.857], [10.344, 8.523, 14.499], [1.347, 6.318, 10.534], [4.516, 3.719, 1.739], [3.305, 6.899, 6.285]]}}, "run_times": ["melt and quench on a learned NEP in LAMMPS, and an anneal on PET-MAD-S 1.6, 6 runs (97 to 103 atoms): 649 to 767 s each on 4 vCPUs (Intel Xeon).", "r²SCAN+rVV10 relaxation in VASP, 6 runs (97 to 103 atoms): 876 to 5,703 s each on 16 vCPUs (AMD EPYC, Intel Xeon).", "r²SCAN response to a field in VASP, with no result, 3 runs: 79 to 147 s each on 16 vCPUs (AMD EPYC, Intel Xeon).", "r²SCAN+rVV10 elastic constants in VASP, 6 runs (97 to 103 atoms): 899 to 2,922 s each on 16 vCPUs (AMD EPYC, Intel Xeon).", "HSE06 levels in VASP, 4 runs (97 to 103 atoms): 152 to 304 s each on 16 vCPUs (AMD EPYC, Intel Xeon).", "r²SCAN optical spectrum in VASP, 4 runs (97 to 103 atoms): 481 to 1,307 s each on 16 vCPUs (AMD EPYC, Intel Xeon).", "r²SCAN response to a field in VASP (97 atoms): 2,763 s on 16 vCPUs (AMD EPYC).", "r²SCAN+rVV10 force constants in VASP (97 atoms): 660 s on 16 vCPUs (AMD EPYC)."]}